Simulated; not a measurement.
{"formula": "YZnNpO6", "space_group": "P-31c", "property": "Mössbauer parameters", "of": {"nucleus": "237Np"}, "method": {"name": "r²SCAN", "program": "dft", "known_error": "In our tests its isomer shifts missed 6 measured ones by 6 mm/s on average, of a range of 92."}, "notes": ["The parameters are for atoms at rest. They are calculated with harder PAW data than usual. Velocities are for the γ ray of 59.54 keV. The coupling is eQVzz, for the ground level's tabulated quadrupole moment Q of +3886 mb (Stone, IAEA, INDC(NDS)-0833, 2021).", "The isomer shift is against NpAl₂, from the density at the nucleus by a straight line that is fitted to the measured shifts of 6 sites. So few sites, of which only one is in a metal, make the known error itself unsure. The one of Np(VI) was missed by 16 mm/s when it was left out of the fit. We haven't compared this nucleus's calculated couplings with measured ones.", "Spin–orbit coupling is left out, which can move the gradients at and beside Np. In our tests it moved some heavy elements' by next to nothing, and Bi's in Bi₂Se₃ by over half.", "The remaining notes are on the crystal's structure and ground state.", "Where empty 5f levels set the gap, that in r²SCAN can be far narrower than a hybrid functional's, and we haven't tested it against measurement.", "With spin–orbit coupling a gap in r²SCAN is usually too narrow, so it needn't be nearer the real one than the gap without."], "structure": {"cell": {"a": 5.301, "c": 9.853}, "sites": [["Y", "2b", 0, 0, 0], ["Zn", "2c", "1/3", "2/3", 0.25], ["Np", "2d", "2/3", "1/3", 0.25], ["O", "12i", 0.0128, 0.355, 0.6365]], "relaxed_in": "r²SCAN", "starting_structure": "a calculated one from the Alexandria database"}, "values": {"sites": {"Np": {"isomer_shift_mm_per_s": -83, "quadrupole_coupling_mm_per_s": 13.52, "Vzz_1e21_V_per_m2": 6.91, "asymmetry": 0, "Vzz_axis": "along c"}}}, "ground_state": {"method": "r²SCAN", "program": "dft", "energy_above_hull_meV_per_atom": 68, "magnetic_order": "none"}, "run_times": {"this_property": ["r²SCAN single point with electric field gradients (18 atoms, 196 k-points, 800 eV cutoff): 66 s on 4 vCPUs (Intel Xeon)."]}}